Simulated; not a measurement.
{"formula": "NaBr", "space_group": "Fm-3m", "property": "the optical frequencies, with the atoms that move in each", "method": {"name": "lattice dynamics at Γ, starting from the crystal as relaxed in vdW-DF-cx", "program": "VASP 6.6.1", "run_in": "vdW-DF-cx", "as_run": ["VASP calculated the vibrations at Γ from displacements in vdW-DF-cx, for the relaxed crystal."], "in_general": "The harmonic frequencies at the zone centre of the primitive cell are calculated in the ground state's own method and magnetic order, for a metal or an insulator. They leave out the longitudinal shift, anharmonicity and the rest of the zone, so they can't show that a crystal is stable. Against 15 or more crystals' measurements, r²SCAN's and HSE06's highest frequency was typically 2 or 3% off, more if soft. Our DFT code gives the force constants, or VASP the forces on displaced atoms, from which our own scripts take them. The scripts impose the crystal's symmetry and the acoustic sum rule, and find the modes."}, "notes": ["VASP calculated the vibrations at Γ from displacements in vdW-DF-cx, for the relaxed crystal."], "structure": {"cell": {"a": 5.983}, "sites": [["Na", "4a", 0, 0, 0], ["Br", "4b", 0.5, 0.5, 0.5]], "relaxed_in": "vdW-DF-cx", "starting_structure": "a measured one from the Crystallography Open Database"}, "values": {"lowest_optical_vibration_at_Γ_in_cm⁻¹": 140, "highest_vibration_at_Γ_without_the_longitudinal_shift_in_cm⁻¹": 140}, "notes_on_the_results": {"notes": ["Optical vibrations at Γ in cm⁻¹: 140 (×3). Its kinetic energy is 78% Na and 22% Br. In a polar crystal these are the transverse frequencies.", "Each element's frequency in cm⁻¹, if one of its atoms moved in every primitive cell, all in step, with the other atoms held, as a root mean square over sites and directions: Na 123 and Br 66. The root mean square of all the frequencies at Γ, with the three acoustic ones as zero, is 99 cm⁻¹."]}, "run_times": {"this_calculation": ["VASP, vdW-DF-cx forces in one displaced cell for Γ phonons, 2 runs (2 atoms, 6×6×6 k-mesh): 17 to 19 s each on 16 vCPUs (AMD EPYC)."]}}